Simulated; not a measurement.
{"formula": "K2TaCl6", "space_group": "Fm-3m", "property": "orbital make-up of the electronic states", "method": {"name": "r²SCAN+rVV10, with Löwdin's projections of the states", "program": "our DFT code", "known_error": "In our tests on 61 crystals, our DFT code and VASP agreed within 0.05 eV on a centre and 1 point on a share nine times in ten, but another choice of orbitals often changes a share by 10 to 60% of itself, and typically moves a centre by 0.1 eV, or by 0.3 for an early metal's d and 0.7 for a metal's p."}, "notes": ["Our DFT code projects the states on free atoms' orbitals, made orthogonal by Löwdin's method, and our own script averages over energy, so counts and shares are approximate.", "A shell's centre is the mean energy of the middle 80% of its filled states, over all its element's atoms, and its marks are the means around their 10% and 90% points. Its count includes its share of the bonds, so a formally empty shell has one too.", "Energies are from the valence-band top, and states are counted down to −17 eV. A shell may have gaps between its marks, so its centre is a mean and needn't be a level. Weight in a distant band can pull a mark far out, and the centre too.", "The shares of the highest filled and the lowest empty state are means over any states that are degenerate with them. Those within 0.3 eV can differ, since a flatter band nearby can outweigh that state.", "The rest of the states lies in shells that aren't named, such as most elements' outer s, or in no orbital, as between the atoms. Most metals' empty p shells aren't projected on, so their neighbours' counts and shares take in part of that weight.", "These states are calculated without spin–orbit coupling, which would split Ta 5d.", "The remaining notes are on the crystal's structure and ground state.", "A real form can lie above another if it is made at high pressure or temperature. DFT can also misrank two forms, as r²SCAN puts rutile above anatase, and hcp Co above bcc.", "Without a U, the gap in r²SCAN+rVV10 of a compound with moments on an open d shell can be several times too narrow.", "The magnetic orders were compared without spin–orbit coupling, which is strong on Ta, and can change which is lowest.", "r²SCAN+rVV10 can choose the wrong magnetic order, or give one to a crystal that really has none."], "caution": "The crystal's structure or ground state is in some doubt; see the notes after the results.", "structure": {"cell": {"a": 9.799}, "sites": [["K", "8c", 0.25, 0.25, 0.25], ["Ta", "4a", 0, 0, 0], ["Cl", "24e", 0.2454, 0, 0]], "relaxed_in": "r²SCAN+rVV10", "starting_structure": "a measured one from the Crystallography Open Database"}, "values": {"filled_shells": {"K 3p": {"electrons_per_atom": 6.0, "centre_eV": -14.68, "lower_mark_eV": -14.7, "upper_mark_eV": -14.6}, "Ta 5d": {"electrons_per_atom": 3.4, "centre_eV": null, "lower_mark_eV": null, "upper_mark_eV": -0.1}, "Cl 3p": {"electrons_per_atom": 5.5, "centre_eV": -4.65, "lower_mark_eV": -6.1, "upper_mark_eV": -3.5}}, "shares_within_0.3_eV_of_the_valence_band_top_percent": {"Ta 5d": 71, "Cl 3p": 23, "the rest": 5}, "shares_within_0.3_eV_of_the_conduction_band_bottom_percent": {"Ta 5d": 74, "Cl 3p": 21, "the rest": 6}, "shares_of_the_highest_filled_state_percent": {"Ta 5d": 71, "Cl 3p": 25, "the rest": 4}, "shares_of_the_lowest_empty_state_percent": {"Ta 5d": 74, "Cl 3p": 19, "the rest": 6}, "other_spins_edge_below_the_valence_band_top_eV": 3.09, "other_spins_edge_above_the_conduction_band_bottom_eV": 0.41, "top_and_bottom_have_opposite_spins": false}, "ground_state": {"method": "r²SCAN+rVV10", "program": "our DFT code", "energy_above_hull_meV_per_atom": 7, "magnetic_order": "ferromagnetic"}, "notes_on_the_results": {"notes": ["Part of Ta 5d lies far down, among the s bands, which pull its lower mark down to −11.8 eV, and can pull its centre too, which comes out at −4.97 eV, so neither is given as a value.", "The highest energy at which K 3p holds most of the states is −14.62 eV, and the next band begins 7.30 eV above that.", "The remaining notes are on the crystal's structure and ground state.", "Its volume ends 6% smaller than in the measured structure from which it began, which is beyond the usual error.", "Another structure of this formula, one built by analogy with a form of K₂NbCl₆, in space group P4/mnc, lies 6 meV per atom below the crystal.", "A distortion to a lower symmetry strains the crystal by up to 1.4% and shifts atoms by up to 0.01 Å, which is averaged out in the structure that is given."]}, "run_times": {"this_property": ["Our DFT code, r²SCAN+rVV10 single point with density of states (9 atoms, 5×5×5 k-mesh, 10×10×10 k-mesh for the density of states, spin-polarised): 29 s on 16 vCPUs (AMD EPYC)."]}}